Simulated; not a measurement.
{"material": "amorphous Y₀.₈Zr₀.₂O₁.₆ on Si", "family": "amorphous insulators on silicon, germanium and other cubic channels", "design": {"channel": "Si", "host": "Y", "guest": "Zr", "share": 0.2, "nitrogen": 0}, "what": "one periodic stack of amorphous Y₀.₈Zr₀.₂O₁.₆ and Si(001), with two interfaces", "formula": "Y32Zr8O80Si88", "method": "A stack is periodic, with two abrupt interfaces on Si(001), and has no native oxide, interlayer, hydrogen or fixed charge. The insulator has just enough extra anions to take the electrons of the faces' cut bonds. The insulator was melted and quenched between the faces by the learned potential PET-MAD, with every mass set to 25 u, under restraints that keep the channel whole, its back bonds free of anions, the anions apart and the film unpolarised. Then r²SCAN relaxed it for up to about eight steps at one k-point, with the channel's inner planes held, and lined up the two sides by the potentials at their atoms. The insulator's edges are medians over 6 cells of the glass alone, which PET-MAD quenched and r²SCAN relaxed. They are from PBE0 with 1/ε∞ of exact exchange, in one snapshot of PET-MAD's zero-point and 300 K vibrations. The channel's edges are HSE06's at r²SCAN's lattice, with the valence edge raised as spin–orbit coupling raises r²SCAN's. The code is our DFT code, but for the channel's lattice and spin–orbit shift and the glass's ε∞, which are VASP's.", "check_against_measurements": {"summary": "This method failed its check, against internal photoemission from one group on 12 channels and photoemission from seven groups on silicon. Between channels, a change in the insulator's conduction edge over the channel's valence edge was 0.68 eV off (root mean square), where 0.5 was allowed and predicting no change gives 0.70. A change of insulator was 0.69 eV off for electrons, against 0.64, and 0.87 for holes, against 0.92. Without silica, both were about twice as far off as predicting no change. Against internal photoemission, the conduction edges of insulators other than silica lay 0.5 eV too low on silicon, on average, and 0.5 eV too high on germanium. Barriers for holes were 0.7 eV too high on average, and Al₂O₃'s and HfO₂'s on silicon 0.9 to 2.3 eV too high. Nine of the alloy channels weren't compared, SiGe among them. The channel's gap, which the barrier for electrons subtracts, is unchecked, as are the density, the permittivity and the bonds.", "properties": {}}, "caveats": ["The potential feels no long-range field, and it sets where the ions near the interface end up, and so the interface's dipole. Melting eight pairs again in r²SCAN moved their mean barriers by up to 0.7 eV, and the standard errors leave that out.", "A stack has a gap if r²SCAN gives it over 0.3 eV at its one k-point. The others are averaged in, and the mean is unsound if they are the majority.", "By our own rule, a cell is partly crystallised if its cations' strongest Bragg peak is over half a perfect crystal's. Glassy ones have 0.15 to 0.4 of it, and some lie between.", "The hybrid's gaps of these glasses can miss those of real films by about 2 eV either way. Silica's is 9.9 eV against a measured 8.9 (Afanas'ev and Stesmans, 2000)."], "against_photoemission": "This very pair wasn't compared. In the check's Y₂O₃ on Si, the insulator's conduction edge over the channel's valence edge is 0.13 eV below the median of 2 series of measurements (whose values span 0.4 eV), and the barrier for holes is 0.14 eV below the median of 2 series of measurements (whose values span 0.8 eV). This design may miss by another amount.", "this_stack": {"electron_barrier_ev": 1.465, "hole_barrier_ev": 3.023, "r2scan_gap_at_one_k_point_ev": 1.166}, "mean_of_all_stacks": {"electron_barrier_ev": 1.577, "hole_barrier_ev": 2.912, "percent_with_a_gap": 100.0}, "partly_crystallised": false, "strongest_bragg_peak_of_the_cations": 0.292, "mean_atom_of_the_channel_faces": {"bonds_to_insulator_anions": 2.0, "bonds_to_insulator_cations": 0.0, "bonds_along_the_face": 0.0, "share_with_under_four_bonds": 0.0}, "largest_force_left_ev_angstrom": 0.106, "quench_ps": 14.1, "structure_from_learned_potential": {"lattice_angstrom": [[10.88, 0.0, 0.0], [0.0, 10.88, 0.0], [0.0, 0.0, 30.512]], "sites_fractional": [["Si", 0.0324, 0.0236, 0.444], ["Si", 0.2419, 0.2287, 0.45], ["Si", 0.9675, 0.4801, 0.4448], ["Si", 0.2676, 0.7741, 0.4506], ["Si", 0.4745, 0.9826, 0.4461], ["Si", 0.7676, 0.2664, 0.4462], ["Si", 0.5293, 0.5089, 0.4488], ["Si", 0.724, 0.7273, 0.442], ["Si", 0.1271, 0.3745, 0.4063], ["Si", 0.373, 0.1245, 0.4007], ["Si", 0.1332, 0.8758, 0.4003], ["Si", 0.3738, 0.6207, 0.4081], ["Si", 0.63, 0.3737, 0.4001], ["Si", 0.8798, 0.1263, 0.4026], ["Si", 0.6195, 0.8767, 0.4018], ["Si", 0.8708, 0.6234, 0.3985], ["Si", 0.0032, 0.2525, 0.3578], ["Si", 0.2513, 0.0014, 0.355], ["Si", 0.0021, 0.7512, 0.3569], ["Si", 0.2496, 0.5006, 0.3601], ["Si", 0.5008, 0.2495, 0.3571], ["Si", 0.7508, 0.0009, 0.3583], ["Si", 0.495, 0.7461, 0.3584], ["Si", 0.748, 0.4989, 0.3544], ["Si", 0.125, 0.125, 0.312], ["Si", 0.375, 0.375, 0.312], ["Si", 0.125, 0.625, 0.312], ["Si", 0.375, 0.875, 0.312], ["Si", 0.625, 0.125, 0.312], ["Si", 0.875, 0.375, 0.312], ["Si", 0.625, 0.625, 0.312], ["Si", 0.875, 0.875, 0.312], ["Si", 0.0, 0.0, 0.2674], ["Si", 0.25, 0.25, 0.2674], ["Si", 0.0, 0.5, 0.2674], ["Si", 0.25, 0.75, 0.2674], ["Si", 0.5, 0.0, 0.2674], ["Si", 0.75, 0.25, 0.2674], ["Si", 0.5, 0.5, 0.2674], ["Si", 0.75, 0.75, 0.2674], ["Si", 0.125, 0.375, 0.2229], ["Si", 0.375, 0.125, 0.2229], ["Si", 0.125, 0.875, 0.2229], ["Si", 0.375, 0.625, 0.2229], ["Si", 0.625, 0.375, 0.2229], ["Si", 0.875, 0.125, 0.2229], ["Si", 0.625, 0.875, 0.2229], ["Si", 0.875, 0.625, 0.2229], ["Si", 0.0, 0.25, 0.1783], ["Si", 0.25, 0.0, 0.1783], ["Si", 0.0, 0.75, 0.1783], ["Si", 0.25, 0.5, 0.1783], ["Si", 0.5, 0.25, 0.1783], ["Si", 0.75, 0.0, 0.1783], ["Si", 0.5, 0.75, 0.1783], ["Si", 0.75, 0.5, 0.1783], ["Si", 0.125, 0.125, 0.1337], ["Si", 0.375, 0.375, 0.1337], ["Si", 0.125, 0.625, 0.1337], ["Si", 0.375, 0.875, 0.1337], ["Si", 0.625, 0.125, 0.1337], ["Si", 0.875, 0.375, 0.1337], ["Si", 0.625, 0.625, 0.1337], ["Si", 0.875, 0.875, 0.1337], ["Si", 0.9994, 0.0002, 0.0894], ["Si", 0.2431, 0.2555, 0.0877], ["Si", 0.0014, 0.4988, 0.0867], ["Si", 0.2487, 0.7516, 0.0885], ["Si", 0.4965, 0.0026, 0.0874], ["Si", 0.7496, 0.2494, 0.0879], ["Si", 0.5026, 0.4974, 0.0901], ["Si", 0.7476, 0.7533, 0.0907], ["Si", 0.117, 0.3722, 0.0373], ["Si", 0.3708, 0.1338, 0.0433], ["Si", 0.1288, 0.883, 0.0431], ["Si", 0.3751, 0.6205, 0.0469], ["Si", 0.6252, 0.3758, 0.0431], ["Si", 0.8709, 0.1181, 0.044], ["Si", 0.6231, 0.8722, 0.0446], ["Si", 0.8747, 0.6341, 0.0462], ["Si", 0.9991, 0.2192, 0.9939], ["Si", 0.2281, 0.0335, 0.997], ["Si", 0.9793, 0.7784, 0.0016], ["Si", 0.2763, 0.4816, 0.9991], ["Si", 0.4806, 0.2711, 0.9978], ["Si", 0.7634, 0.9744, 0.9986], ["Si", 0.5141, 0.7279, 0.0025], ["Si", 0.7309, 0.5291, 0.0033], ["Y", 0.4261, 0.082, 0.6446], ["Y", 0.6243, 0.5665, 0.7533], ["Y", 0.3857, 0.384, 0.7967], ["O", 0.1172, 0.1271, 0.9828], ["O", 0.872, 0.8746, 0.9861], ["Y", 0.4056, 0.4332, 0.6519], ["Zr", 0.5739, 0.9824, 0.8273], ["O", 0.3253, 0.4289, 0.725], ["Y", 0.0914, 0.4905, 0.6392], ["O", 0.9632, 0.6885, 0.849], ["O", 0.5157, 0.4464, 0.4971], ["O", 0.409, 0.1182, 0.5743], ["O", 0.0818, 0.4064, 0.7058], ["O", 0.2848, 0.2094, 0.7703], ["Zr", 0.9274, 0.3093, 0.719], ["O", 0.6703, 0.0287, 0.7665], ["O", 0.7472, 0.9227, 0.8437], ["O", 0.9907, 0.6661, 0.6534], ["O", 0.4479, 0.9641, 0.7739], ["O", 0.9869, 0.959, 0.489], ["O", 0.6143, 0.7506, 0.7965], ["Zr", 0.7843, 0.7419, 0.828], ["O", 0.5713, 0.5414, 0.6315], ["O", 0.4385, 0.5752, 0.7824], ["O", 0.4522, 0.7888, 0.9592], ["O", 0.6462, 0.1333, 0.6574], ["O", 0.0369, 0.4739, 0.8765], ["O", 0.2714, 0.7924, 0.7825], ["O", 0.6928, 0.3687, 0.8812], ["O", 0.9907, 0.5515, 0.4911], ["O", 0.3506, 0.8665, 0.6116], ["Y", 0.4941, 0.74, 0.6372], ["Y", 0.9371, 0.7629, 0.7162], ["O", 0.6606, 0.3405, 0.5682], ["Zr", 0.5685, 0.5079, 0.5624], ["O", 0.8552, 0.1773, 0.8485], ["Y", 0.4366, 0.9204, 0.5476], ["Y", 0.9427, 0.4104, 0.5451], ["O", 0.2315, 0.3238, 0.64], ["Y", 0.2474, 0.7665, 0.9416], ["O", 0.0637, 0.1712, 0.7361], ["Y", 0.9891, 0.756, 0.5019], ["O", 0.7962, 0.5529, 0.799], ["O", 0.1362, 0.1236, 0.4601], ["Y", 0.7731, 0.347, 0.8163], ["O", 0.8075, 0.2176, 0.759], ["Y", 0.7702, 0.2678, 0.6244], ["O", 0.9045, 0.8229, 0.5604], ["O", 0.748, 0.6793, 0.711], ["O", 0.0898, 0.9714, 0.6105], ["Y", 0.9752, 0.0377, 0.558], ["O", 0.0351, 0.2303, 0.5508], ["O", 0.3789, 0.8725, 0.4663], ["Y", 0.4056, 0.7153, 0.8333], ["Y", 0.6262, 0.218, 0.7248], ["Y", 0.5227, 0.2353, 0.5238], ["O", 0.4159, 0.4009, 0.5789], ["Y", 0.8578, 0.0411, 0.7951], ["O", 0.0386, 0.7248, 0.9559], ["Y", 0.7496, 0.1927, 0.9106], ["O", 0.2271, 0.7335, 0.8747], ["O", 0.6224, 0.9296, 0.573], ["O", 0.1208, 0.4631, 0.5689], ["O", 0.27, 0.614, 0.6551], ["O", 0.7132, 0.7701, 0.625], ["Y", 0.611, 0.527, 0.9097], ["Y", 0.1206, 0.216, 0.8154], ["Y", 0.1007, 0.8112, 0.8181], ["O", 0.8732, 0.3694, 0.4641], ["O", 0.3102, 0.2651, 0.4955], ["Y", 0.5874, 0.8582, 0.7333], ["O", 0.699, 0.0151, 0.9529], ["Zr", 0.7212, 0.7699, 0.5562], ["O", 0.9038, 0.8428, 0.7838], ["O", 0.4357, 0.5459, 0.8755], ["O", 0.6116, 0.6183, 0.9845], ["Y", 0.2408, 0.4782, 0.8846], ["O", 0.9318, 0.2132, 0.6645], ["O", 0.5289, 0.7021, 0.5582], ["O", 0.5496, 0.9229, 0.6672], ["O", 0.8992, 0.4335, 0.6153], ["O", 0.1252, 0.8681, 0.7016], ["O", 0.4447, 0.2529, 0.6856], ["O", 0.5363, 0.2021, 0.9559], ["O", 0.1098, 0.0125, 0.8086], ["Zr", 0.026, 0.5319, 0.8094], ["O", 0.4751, 0.6997, 0.7087], ["Y", 0.7837, 0.585, 0.6436], ["O", 0.75, 0.5851, 0.5642], ["Y", 0.4986, 0.0006, 0.9298], ["O", 0.5759, 0.1077, 0.8731], ["O", 0.0634, 0.6568, 0.7618], ["Y", 0.167, 0.7977, 0.6361], ["O", 0.5085, 0.0442, 0.4927], ["O", 0.7519, 0.3792, 0.6928], ["O", 0.5897, 0.3616, 0.7771], ["O", 0.2554, 0.0859, 0.6865], ["O", 0.7418, 0.661, 0.8868], ["Y", 0.0356, 0.0456, 0.6737], ["Y", 0.2314, 0.2988, 0.5652], ["O", 0.2399, 0.5586, 0.9549], ["Zr", 0.7239, 0.9664, 0.636], ["O", 0.2115, 0.5182, 0.8114], ["Y", 0.9246, 0.5968, 0.9136], ["O", 0.7821, 0.7747, 0.488], ["O", 0.6959, 0.2144, 0.4872], ["O", 0.3816, 0.3807, 0.9819], ["O", 0.913, 0.2414, 0.9524], ["O", 0.8562, 0.9387, 0.6831], ["O", 0.9795, 0.3621, 0.7909], ["O", 0.8199, 0.0817, 0.5974], ["O", 0.6254, 0.6228, 0.4574], ["O", 0.264, 0.3044, 0.8532], ["Y", 0.2585, 0.9904, 0.7537], ["O", 0.2906, 0.9751, 0.9528], ["Y", 0.2822, 0.6289, 0.7364], ["Zr", 0.2298, 0.2706, 0.7081], ["O", 0.4764, 0.8799, 0.8702], ["O", 0.7894, 0.4941, 0.9563], ["O", 0.1909, 0.7492, 0.4946]]}, "structure_after_r2scan": {"lattice_angstrom": [[10.88, 0.0, 0.0], [0.0, 10.88, 0.0], [0.0, 0.0, 30.512]], "sites_fractional": [["Si", 0.0337, 0.0246, 0.4436], ["Si", 0.2418, 0.2303, 0.4495], ["Si", 0.9671, 0.4815, 0.4444], ["Si", 0.268, 0.7759, 0.4496], ["Si", 0.4747, 0.9838, 0.4456], ["Si", 0.768, 0.2675, 0.4459], ["Si", 0.5302, 0.5103, 0.4483], ["Si", 0.725, 0.7281, 0.4419], ["Si", 0.1268, 0.3762, 0.4065], ["Si", 0.3738, 0.1267, 0.4007], ["Si", 0.1337, 0.8772, 0.4], ["Si", 0.3741, 0.6208, 0.4084], ["Si", 0.63, 0.3745, 0.4002], ["Si", 0.88, 0.1264, 0.4031], ["Si", 0.6211, 0.8782, 0.4021], ["Si", 0.871, 0.6245, 0.3983], ["Si", 0.0031, 0.2525, 0.3579], ["Si", 0.2525, 0.0028, 0.3548], ["Si", 0.0028, 0.7516, 0.3567], ["Si", 0.25, 0.5011, 0.3597], ["Si", 0.5017, 0.2503, 0.3567], ["Si", 0.7517, 0.0017, 0.358], ["Si", 0.496, 0.7468, 0.3586], ["Si", 0.748, 0.4991, 0.3543], ["Si", 0.125, 0.125, 0.312], ["Si", 0.375, 0.375, 0.312], ["Si", 0.125, 0.625, 0.312], ["Si", 0.375, 0.875, 0.312], ["Si", 0.625, 0.125, 0.312], ["Si", 0.875, 0.375, 0.312], ["Si", 0.625, 0.625, 0.312], ["Si", 0.875, 0.875, 0.312], ["Si", 0.0, 0.0, 0.2674], ["Si", 0.25, 0.25, 0.2674], ["Si", 0.0, 0.5, 0.2674], ["Si", 0.25, 0.75, 0.2674], ["Si", 0.5, 0.0, 0.2674], ["Si", 0.75, 0.25, 0.2674], ["Si", 0.5, 0.5, 0.2674], ["Si", 0.75, 0.75, 0.2674], ["Si", 0.125, 0.375, 0.2229], ["Si", 0.375, 0.125, 0.2229], ["Si", 0.125, 0.875, 0.2229], ["Si", 0.375, 0.625, 0.2229], ["Si", 0.625, 0.375, 0.2229], ["Si", 0.875, 0.125, 0.2229], ["Si", 0.625, 0.875, 0.2229], ["Si", 0.875, 0.625, 0.2229], ["Si", 0.0, 0.25, 0.1783], ["Si", 0.25, 0.0, 0.1783], ["Si", 0.0, 0.75, 0.1783], ["Si", 0.25, 0.5, 0.1783], ["Si", 0.5, 0.25, 0.1783], ["Si", 0.75, 0.0, 0.1783], ["Si", 0.5, 0.75, 0.1783], ["Si", 0.75, 0.5, 0.1783], ["Si", 0.125, 0.125, 0.1337], ["Si", 0.375, 0.375, 0.1337], ["Si", 0.125, 0.625, 0.1337], ["Si", 0.375, 0.875, 0.1337], ["Si", 0.625, 0.125, 0.1337], ["Si", 0.875, 0.375, 0.1337], ["Si", 0.625, 0.625, 0.1337], ["Si", 0.875, 0.875, 0.1337], ["Si", 0.9988, 0.0002, 0.0893], ["Si", 0.2428, 0.2548, 0.0877], ["Si", 0.0014, 0.4984, 0.0868], ["Si", 0.2488, 0.751, 0.0885], ["Si", 0.4967, 0.0019, 0.0877], ["Si", 0.7497, 0.2488, 0.088], ["Si", 0.5027, 0.497, 0.09], ["Si", 0.7485, 0.7523, 0.0907], ["Si", 0.1159, 0.3707, 0.0373], ["Si", 0.3697, 0.1309, 0.0437], ["Si", 0.1277, 0.8809, 0.0432], ["Si", 0.3741, 0.6196, 0.0468], ["Si", 0.6243, 0.3737, 0.0429], ["Si", 0.8696, 0.1175, 0.0439], ["Si", 0.6226, 0.8711, 0.0448], ["Si", 0.875, 0.6324, 0.0458], ["Si", 0.0002, 0.2164, 0.9943], ["Si", 0.2272, 0.0306, 0.9972], ["Si", 0.9784, 0.7776, 0.0013], ["Si", 0.2755, 0.4799, 0.9996], ["Si", 0.4778, 0.2691, 0.998], ["Si", 0.7632, 0.9728, 0.999], ["Si", 0.5143, 0.726, 0.0027], ["Si", 0.7302, 0.5273, 0.0035], ["Y", 0.4298, 0.0826, 0.6446], ["Y", 0.6255, 0.5668, 0.7537], ["Y", 0.3876, 0.3836, 0.7972], ["O", 0.1176, 0.1248, 0.9821], ["O", 0.8719, 0.8743, 0.9854], ["Y", 0.4075, 0.4351, 0.6517], ["Zr", 0.5764, 0.9783, 0.8273], ["O", 0.3293, 0.4297, 0.725], ["Y", 0.0935, 0.49, 0.6397], ["O", 0.9651, 0.6884, 0.8501], ["O", 0.5181, 0.4472, 0.4968], ["O", 0.4126, 0.1175, 0.5743], ["O", 0.0849, 0.406, 0.706], ["O", 0.2866, 0.2104, 0.7703], ["Zr", 0.9314, 0.3075, 0.7195], ["O", 0.6734, 0.027, 0.7669], ["O", 0.7502, 0.9204, 0.8443], ["O", 0.9932, 0.6657, 0.6537], ["O", 0.4507, 0.9641, 0.7733], ["O", 0.988, 0.9608, 0.489], ["O", 0.6166, 0.7502, 0.7968], ["Zr", 0.7869, 0.74, 0.8284], ["O", 0.574, 0.5421, 0.6312], ["O", 0.4399, 0.5749, 0.783], ["O", 0.4533, 0.7865, 0.9591], ["O", 0.6496, 0.1328, 0.6577], ["O", 0.0368, 0.4717, 0.8763], ["O", 0.2738, 0.7927, 0.7833], ["O", 0.6954, 0.3662, 0.8813], ["O", 0.992, 0.5531, 0.4907], ["O", 0.3525, 0.8654, 0.6111], ["Y", 0.4968, 0.7404, 0.6372], ["Y", 0.9404, 0.7628, 0.7166], ["O", 0.6641, 0.3413, 0.5683], ["Zr", 0.5721, 0.508, 0.562], ["O", 0.8597, 0.1763, 0.8486], ["Y", 0.4411, 0.9214, 0.5477], ["Y", 0.9427, 0.4148, 0.5455], ["O", 0.2339, 0.3253, 0.6396], ["Y", 0.2477, 0.764, 0.9424], ["O", 0.0674, 0.1707, 0.736], ["Y", 0.9908, 0.7575, 0.5017], ["O", 0.8008, 0.5518, 0.7991], ["O", 0.1371, 0.1246, 0.4601], ["Y", 0.7763, 0.3455, 0.8165], ["O", 0.811, 0.2154, 0.7592], ["Y", 0.7746, 0.2672, 0.6245], ["O", 0.9077, 0.8236, 0.5605], ["O", 0.7518, 0.6772, 0.7112], ["O", 0.0923, 0.9723, 0.6103], ["Y", 0.9783, 0.0401, 0.5577], ["O", 0.0351, 0.234, 0.5513], ["O", 0.3796, 0.8737, 0.4653], ["Y", 0.4058, 0.7134, 0.8342], ["Y", 0.63, 0.2188, 0.7249], ["Y", 0.5236, 0.2365, 0.5239], ["O", 0.4184, 0.4022, 0.5785], ["Y", 0.8598, 0.0389, 0.7955], ["O", 0.0381, 0.7244, 0.9556], ["Y", 0.7534, 0.1904, 0.9104], ["O", 0.2286, 0.7319, 0.8754], ["O", 0.6261, 0.9299, 0.5732], ["O", 0.1213, 0.467, 0.5691], ["O", 0.2723, 0.6142, 0.6557], ["O", 0.7161, 0.7702, 0.6252], ["Y", 0.6113, 0.5226, 0.9097], ["Y", 0.1216, 0.2157, 0.8154], ["Y", 0.1036, 0.811, 0.8188], ["O", 0.8729, 0.3713, 0.4638], ["O", 0.3099, 0.2666, 0.4952], ["Y", 0.5914, 0.8579, 0.7334], ["O", 0.699, 0.0158, 0.9534], ["Zr", 0.7243, 0.77, 0.5563], ["O", 0.9058, 0.8411, 0.7841], ["O", 0.4359, 0.5425, 0.8757], ["O", 0.6118, 0.6164, 0.9846], ["Y", 0.241, 0.4741, 0.885], ["O", 0.9365, 0.2139, 0.6642], ["O", 0.5332, 0.7024, 0.558], ["O", 0.5526, 0.9226, 0.6672], ["O", 0.9015, 0.4343, 0.6159], ["O", 0.1273, 0.868, 0.701], ["O", 0.4461, 0.254, 0.6852], ["O", 0.5319, 0.2004, 0.9557], ["O", 0.1123, 0.0122, 0.8082], ["Zr", 0.0267, 0.5322, 0.8098], ["O", 0.4795, 0.6982, 0.7089], ["Y", 0.7861, 0.5853, 0.6441], ["O", 0.7539, 0.5849, 0.564], ["Y", 0.4988, 0.9998, 0.9298], ["O", 0.5797, 0.105, 0.8727], ["O", 0.066, 0.6565, 0.7622], ["Y", 0.1674, 0.7968, 0.6354], ["O", 0.5085, 0.0452, 0.4923], ["O", 0.7551, 0.376, 0.6932], ["O", 0.5924, 0.3613, 0.7773], ["O", 0.2589, 0.0859, 0.6866], ["O", 0.7415, 0.6566, 0.8864], ["Y", 0.039, 0.0458, 0.6737], ["Y", 0.232, 0.3034, 0.5648], ["O", 0.2374, 0.5552, 0.955], ["Zr", 0.7274, 0.966, 0.6361], ["O", 0.2129, 0.5168, 0.8122], ["Y", 0.9246, 0.5936, 0.9143], ["O", 0.7826, 0.7756, 0.4882], ["O", 0.6964, 0.216, 0.4872], ["O", 0.3795, 0.3786, 0.9819], ["O", 0.9162, 0.2398, 0.9522], ["O", 0.8592, 0.9387, 0.6834], ["O", 0.9819, 0.3621, 0.7906], ["O", 0.8241, 0.0815, 0.5978], ["O", 0.626, 0.6241, 0.4574], ["O", 0.2661, 0.3019, 0.8531], ["Y", 0.2616, 0.9913, 0.7538], ["O", 0.2902, 0.9724, 0.9531], ["Y", 0.2849, 0.6288, 0.7366], ["Zr", 0.2344, 0.2709, 0.708], ["O", 0.476, 0.8792, 0.8701], ["O", 0.788, 0.4914, 0.9562], ["O", 0.1916, 0.7519, 0.4939]]}, "definitions": "The barrier for holes is the channel's valence edge less the insulator's, and that for electrons is the insulator's conduction edge less the channel's. By our own rule, the glass's valence edge passes over one filled level for every 20 anions, which in oxides usually puts it 0.2 to 0.7 eV under the highest, and with nitrogen can put it further. Its conduction edge passes over up to as many empty levels that are spread over fewer than ten atoms.", "run_times": ["r²SCAN and HSE06 on the channel's crystal in our DFT code (8 atoms): 26 s on 16 vCPUs (Intel Xeon).", "melt, quench and vibrations of the glass with PET-MAD, 6 runs (104 atoms): 812 to 2,100 s each on 4 vCPUs (AMD EPYC, Intel Xeon).", "r²SCAN relaxation of the glass in our DFT code, 6 runs (104 atoms): 89 to 534 s each on 16 vCPUs (AMD EPYC).", "levels of the glass in our DFT code, once with HSE06 and twice with dielectric-dependent PBE0, 6 runs (104 atoms): 220 to 393 s each on 16 vCPUs (AMD EPYC).", "melt and quench of the insulator on the channel with PET-MAD, 10 runs (208 atoms): 430 to 1,037 s each on 16 vCPUs (AMD EPYC, Intel Xeon).", "r²SCAN relaxation of the stack in our DFT code, 10 runs (208 atoms): 125 to 345 s each on 16 vCPUs (Intel Xeon)."]}